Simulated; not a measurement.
{"property": "the formation energy of a kink in a step, from a kinked vicinal face", "crystal": "fcc Ni", "terrace": "(111)", "step": "the B step (close-packed, with a triangular microfacet)", "kinked_faces": "(9 11 5)", "series": ["Kinks in the B step (close-packed, with a triangular microfacet) on Ni(111), by the kinks' spacing", "Kinks every 2.5 periods in the B step (close-packed, with a triangular microfacet) between the (111) terraces of fcc crystals, by the crystal"], "method": "Plane-wave PAW DFT in VASP 6.6.1, in r²SCAN+rVV10, PBEsol, RPBE and LDA, with the dataset Ni (made for PBE), a cutoff of 400 eV and 0.3 eV of first-order Methfessel–Paxton smearing, from which the energies are extrapolated to none. In rVV10, b is 11.95. PBEsol relaxed the atoms, keeping their symmetry, until no force passed 0.008 eV/Å, with rough real-space projectors and at least 16 k-points in the whole zone. Each method's energy is a single point on that structure, stretched to the method's own bulk lattice, on at least 88 k-points in PBEsol and as dense a mesh in the others. Each slab's energy includes a small correction for the truncation of its Ewald sum. The runs began ferromagnetic, with collinear spins. There is no spin–orbit, zero-point or thermal term. No reconstruction was tried, though some real faces and edges have one.", "definitions": "At a kink a step moves sideways by one row of atoms. Its energy is that of a vicinal face with regularly kinked steps, less that of its terraces, from flat slabs, and less that of the same length of straight step, from a vicinal face with nearly the same terraces' width and thickness. It includes the kinks' interaction at this spacing. The distance between thermal kinks is an estimate for independent single kinks with no vibrational entropy: a × (1 + exp(ε/kT)/2), where a is the spacing of the edge's atoms and ε is the kink's energy. Each slab was cut from the bulk crystal with a centre of inversion, so that its two faces are alike, and no atom is held. Lengths are in Å, and atoms are listed from the outermost in. Neighbours are those within 2.94 Å as cut. An atom's move and the mean change in its distances to them are from the slab as cut. Its d centre is the mean energy of its filled d states, relative to the Fermi level. Its moment is that within its PAW sphere.", "kink_energy_meV": {"r²SCAN+rVV10": 260, "PBEsol": 228, "RPBE": 192, "LDA": 240}, "changes_in_PBEsol's_kink_energy_in_numerical_checks": {"slabs about 9.5 Å thick in place of 12.5": "+10 meV (5%)", "a k-mesh about 1.25 times as coarse each way": "+1 meV (1%)"}, "mean_distance_between_thermal_kinks_nm": {"25 °C": {"r²SCAN+rVV10": 3000.0, "PBEsol": 880.0, "RPBE": 210.0, "LDA": 1400.0}, "200 °C": {"r²SCAN+rVV10": 71.0, "PBEsol": 33.0, "RPBE": 14.0, "LDA": 44.0}, "400 °C": {"r²SCAN+rVV10": 11.0, "PBEsol": 6.5, "RPBE": 3.6, "LDA": 7.9}}, "straight_step's_energy_at_this_thickness_meV_per_period": {"r²SCAN+rVV10": 418, "PBEsol": 419, "RPBE": 332, "LDA": 445}, "in_PBEsol": {"kinked_slabs": [{"kinks'_spacing_ang": 6.1, "terraces'_mean_width_ang": 7.1, "missing_neighbours_per_kink_beyond_the_straight_step's": 1.0, "fall_in_the_kink's_energy_by_relaxation_meV": 14, "face": "(9 11 5)", "atoms": {"Ni": 52}, "thickness_in_the_terrace's_layers": 6.2, "cell_ang": [[6.477, 0.0, 0.0], [2.313, 6.97, 0.0], [0.0, 0.0, 23.7]], "upper_face's_atoms_that_lack_neighbours": ["Ni at 7.63 5.58 17.56; 6 neighbours; moved by +0.00 -0.06 -0.15; bonds -2.8%; d centre -1.63 eV; 0.77 μB", "Ni at 3.45 4.83 17.37; 7 neighbours; moved by -0.02 -0.04 -0.11; bonds -2.0%; d centre -1.73 eV; 0.75 μB", "Ni at 5.78 4.09 17.17; 8 neighbours; moved by +0.00 -0.01 -0.08; bonds -1.2%; d centre -1.76 eV; 0.71 μB", "Ni at 1.62 3.32 16.98; 9 neighbours; moved by +0.00 -0.01 -0.05; bonds -0.9%; d centre -1.84 eV; 0.69 μB", "Ni at 3.94 2.57 16.76; 9 neighbours; moved by +0.01 +0.00 -0.03; bonds -0.8%; d centre -1.85 eV; 0.69 μB", "Ni at 6.24 1.81 16.55; 9 neighbours; moved by -0.01 +0.01 -0.01; bonds -0.6%; d centre -1.84 eV; 0.69 μB", "Ni at 2.08 1.04 16.33; 9 neighbours; moved by +0.00 +0.01 +0.00; bonds -0.6%; d centre -1.83 eV; 0.69 μB", "Ni at 4.39 0.28 16.13; 10 neighbours; moved by +0.00 +0.02 +0.03; bonds -0.3%; d centre -1.92 eV; 0.65 μB", "Ni at 2.56 6.51 15.90; 11 neighbours; moved by +0.02 +0.04 +0.03; bonds -0.3%; d centre -2.04 eV; 0.64 μB", "Ni at 4.87 5.73 15.68; 11 neighbours; moved by +0.02 +0.04 +0.04; bonds -0.1%; d centre -2.02 eV; 0.64 μB"]}], "straight_slab": {"terraces'_width_ang": 7.1, "face": "(221)", "atoms": {"Ni": 21}, "thickness_in_the_terrace's_layers": 6.3, "cell_ang": [[2.448, 0.0, 0.0], [0.0, 7.344, 0.0], [0.0, 0.0, 23.5]], "upper_face's_atoms_that_lack_neighbours": ["Ni at 0.00 5.67 17.41; 7 neighbours; moved by +0.00 -0.04 -0.11; bonds -1.9%; d centre -1.69 eV; 0.73 μB", "Ni at 1.22 3.67 16.91; 9 neighbours; moved by +0.00 +0.00 -0.03; bonds -0.9%; d centre -1.85 eV; 0.69 μB", "Ni at 0.00 1.65 16.37; 9 neighbours; moved by +0.00 +0.02 +0.00; bonds -0.5%; d centre -1.82 eV; 0.69 μB", "Ni at 1.22 6.97 15.83; 11 neighbours; moved by +0.00 +0.04 +0.04; bonds -0.2%; d centre -2.02 eV; 0.62 μB"]}}, "bulk_lattices_ang": {"r²SCAN+rVV10": {"a": 3.47}, "PBEsol": {"a": 3.462}, "RPBE": {"a": 3.554}, "LDA": {"a": 3.426}}, "bulk_moments_muB": {"r²SCAN+rVV10": 0.73, "PBEsol": 0.63, "RPBE": 0.66, "LDA": 0.6}, "run_times": ["r²SCAN+rVV10 fit of a bulk lattice, in VASP (1 atoms): 470 s on 16 vCPUs (AMD EPYC).", "PBEsol fit of a bulk lattice, in VASP (1 atoms): 123 s on 16 vCPUs (AMD EPYC).", "RPBE fit of a bulk lattice, in VASP (1 atoms): 62 s on 16 vCPUs (Intel Xeon).", "LDA fit of a bulk lattice, in VASP (1 atoms): 122 s on 16 vCPUs (AMD EPYC).", "PBEsol relaxation of a slab, in VASP, 12 runs (4 to 21 atoms): 81 to 776 s each on 16 vCPUs (AMD EPYC).", "r²SCAN+rVV10 single point of a slab, in VASP, 11 runs (4 to 21 atoms): 374 to 4,939 s each on 16 vCPUs (AMD EPYC).", "PBEsol relaxation of a slab, in VASP, 2 runs (40 to 52 atoms): 817 to 1,602 s each on 32 vCPUs (AMD EPYC).", "r²SCAN+rVV10 single point of a slab, in VASP (52 atoms): 13,918 s on 32 vCPUs (Intel Xeon).", "PBEsol single point of a slab, in VASP, 13 runs (4 to 21 atoms): 95 to 1,869 s each on 16 vCPUs (AMD EPYC).", "PBEsol single point of a slab, in VASP, 3 runs (40 to 52 atoms): 3,589 to 6,922 s each on 32 vCPUs (AMD EPYC).", "RPBE single point of a slab, in VASP, 11 runs (4 to 21 atoms): 90 to 1,719 s each on 16 vCPUs (AMD EPYC).", "RPBE single point of a slab, in VASP (52 atoms): 7,381 s on 32 vCPUs (AMD EPYC).", "LDA single point of a slab, in VASP, 11 runs (4 to 21 atoms): 121 to 2,387 s each on 16 vCPUs (AMD EPYC).", "LDA single point of a slab, in VASP (52 atoms): 5,177 s on 32 vCPUs (Intel Xeon)."]}